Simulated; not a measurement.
{"formula": "YCuO2", "space_group": "R-3m", "property": "Seebeck coefficient against doping and temperature", "of": {"carriers": "holes"}, "method": {"name": "Boltzmann equation at a constant relaxation time, on HSE06's bands with spin–orbit coupling", "program": "The DFT code and BoltzTraP2 26.3.1", "known_error": "In our only tests with gaps over 1 eV in r²SCAN, on three oxides and TiCoSb, whose gaps reach 2.2 eV, it fell short of all 14 measured coefficients, typically by a third. Our tests had bands that were fitted to HSE06's levels at fewer k-points."}, "notes": ["Each mass is that of one parabolic band with as many holes and the same conductivity or Seebeck coefficient.", "The values without an axis are for grains of all orientations side by side.", "While one sign of carrier conducts, the coefficient depends on how the relaxation time changes with energy, and not on its length. The second set of values has scattering in proportion to the density of states, which in doped crystals missed measurements by more, nearly always falling short, and sometimes had the wrong sign.", "Doping only moves the Fermi level in the static crystal's bands, which is crude at 10²¹ per cm³. Phonon drag and polarons are left out, and whether the crystal can be so doped or so heated isn't calculated.", "The remaining notes are on the crystal's structure and ground state.", "r²SCAN binds monovalent Cu in oxides too weakly against divalent Cu and the metal, by about 0.1 eV for each Cu atom in our test against measurement. So it makes Cu₂O unstable against CuO and Cu, though the real one is stable.", "r²SCAN puts Cu's and Ag's filled d levels too high, so such a compound's gap is typically 0.8 to 1.5 eV too narrow, and can close."], "caution": "Some of these results are doubtful; see the notes after them.", "structure": {"cell": {"a": 3.533, "c": 17}, "sites": [["Y", "3a", 0, 0, 0], ["Cu", "3b", 0, 0, 0.5], ["O", "6c", 0, 0, 0.3936]], "relaxed_in": "r²SCAN", "starting_structure": "a calculated one from the Materials Project"}, "values": {"net_doping_per_cm3": [1e+18, 1e+19, 1e+20, 1e+21], "seebeck_coefficient_microvolt_per_K": {"300 K": [762, 564, 366, 173], "600 K": [828, 629, 431, 233], "900 K": [857, 658, 460, 261]}, "seebeck_coefficient_with_scattering_by_density_of_states_microvolt_per_K": {"300 K": [748, 550, 351, 157], "600 K": [826, 628, 430, 236], "900 K": [873, 675, 477, 281]}, "seebeck_coefficient_by_axis_microvolt_per_K": {"a": {"300 K": [762, 563, 365, 172], "600 K": [828, 629, 431, 233], "900 K": [857, 659, 460, 261]}, "c": {"300 K": [792, 594, 396, 200], "600 K": [835, 637, 438, 235], "900 K": [854, 656, 457, 256]}}, "conductivity_over_relaxation_time_1e18_per_ohm_m_s": {"300 K": [0.011, 0.11, 1.1, 11], "600 K": [0.011, 0.11, 1.1, 11], "900 K": [0.011, 0.11, 1.1, 11]}, "conductivity_over_relaxation_time_by_axis_1e18_per_ohm_m_s": {"a": {"300 K": [0.016, 0.16, 1.6, 16], "600 K": [0.016, 0.16, 1.6, 16], "900 K": [0.016, 0.16, 1.6, 16]}, "c": {"300 K": [0.00095, 0.0095, 0.096, 1.1], "600 K": [0.0011, 0.011, 0.11, 1.2], "900 K": [0.0011, 0.011, 0.11, 1.1]}}, "fermi_level_below_the_valence_band_top_eV": {"300 K": [-0.17, -0.11, -0.05, 0.02], "600 K": [-0.39, -0.27, -0.15, -0.02], "900 K": [-0.61, -0.44, -0.26, -0.06]}, "conductivity_mass_in_electron_masses": {"300 K": [2.6, 2.6, 2.6, 2.6], "600 K": [2.6, 2.6, 2.6, 2.6], "900 K": [2.6, 2.6, 2.6, 2.6]}, "seebeck_mass_in_electron_masses": {"300 K": [8.0, 8.0, 8.0, 7.5], "600 K": [6.7, 6.7, 6.6, 6.4], "900 K": [5.6, 5.6, 5.5, 5.3]}, "highest_power_factor_over_relaxation_time_1e10_W_per_m_K2_s": {"300 K": 33, "600 K": 60, "900 K": 74}, "doping_at_that_power_factor_per_cm3": {"300 K": 1e+21, "600 K": 1e+21, "900 K": 1e+21}, "seebeck_coefficient_at_that_power_factor_microvolt_per_K": {"300 K": 173, "600 K": 233, "900 K": 261}, "gap_of_these_bands_eV": 3.9}, "ground_state": {"method": "r²SCAN", "program": "dft", "energy_above_hull_meV_per_atom": 21, "magnetic_order": "none"}, "notes_on_the_results": {"notes": ["HSE06's levels were calculated at every k-point. A rough fit to them, from r²SCAN's bands, served only to choose the first of those k-points.", "The bands have a gap of 3.90 eV, against a gap of 2.89 eV in r²SCAN with spin–orbit coupling.", "Within 0.3 eV of their top, the valence bands have maxima at a point near k = (0.34, 0.32, 0.5) (2 valleys). Here k is in the reciprocal axes of the conventional cell. Valleys with a barrier of under 15 meV between them count as one. Where two bands cross, the interpolation can make the crossing look like a valley.", "The sums count the calculated bands' states within 1.2 eV of the band edges, with BoltzTraP2's limit on the Fermi function's argument (fd._FD_XMAX) set to 60. For the second set, our script finds the mean squared velocity at each energy in bins of 0.005 meV, on up to eight randomly shifted k-meshes.", "BoltzTraP2 interpolated the bands from 284 k-points that symmetry leaves distinct, and misses further points near the edges by about 1 meV. As a check, the sums were repeated with those further points in the interpolation, with other random shifts. That changes the given tables of Seebeck coefficients and conductivities by 1% or less, with a coefficient's size taken as at least 86 μV/K and at most 500.", "The highest power factor is sought among the dopings of 10¹⁷ to 10²¹ per cm³ that give the coefficient the carriers' own sign, and leave the Fermi level within 0.5 eV of the gap. At 300, 600 and 900 K it is still rising at one of those limits."]}, "run_times": {"this_property": ["r²SCAN+SOC single point with band energies, 4 runs (4 atoms, 196 k-points): from 5 s (bands at 16 k-points) to 10 s (bands at 41 k-points) on 4 vCPUs (AMD EPYC), summing to 32 s.", "r²SCAN+SOC single point with band energies (4 atoms, 196 k-points, bands at 178 k-points): 9 s on 16 vCPUs (AMD EPYC).", "Gaussian-process model of a hybrid's correction to the bands, 4 runs: 1 to 2 s each on 4 vCPUs (Intel Xeon), summing to 7 s.", "HSE06+SOC single point with band energies, 5 runs (4 atoms, 108 k-points, light settings): from 24 s (bands at 20 k-points) to 3.3 min (bands at 364 k-points) on 16 vCPUs, summing to 5.5 min.", "BoltzTraP2, band interpolation and Boltzmann transport, 2 runs (4 atoms, 4 bands): 18 s (284 irreducible k-points) and 18 s (320 irreducible k-points) on 4 vCPUs (AMD EPYC).", "BoltzTraP2, band interpolation and search for valleys (4 atoms, 4 bands, 284 irreducible k-points): 8 s on 4 vCPUs (AMD EPYC).", "Together these used 96 vCPU-minutes."]}}